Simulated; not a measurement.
{"formula": "Cu3Se2Br", "space_group": "Cc", "property": "relaxed structure and formation energy", "method": {"name": "r²SCAN", "program": "dft", "known_error": "On compounds other than oxides and halides in our tests, it missed measured formation enthalpies by 0.06 eV per atom and volumes by 1.6% on average. Its competing phases and elements may have used any of our builds. Put on one zero, their energies agreed within 0.13 meV per atom in nine of ten, but about one magnetic run in fifty ended in another state."}, "notes": ["A learned potential took the relaxation's first steps, and DFT finished it. No distortion of lower symmetry was looked for, except any that an order of spins or orbitals brings, so the crystal may be unstable against one.", "The hull is built from a list of measured and predicted phases of these elements, in the same method. Most of those were relaxed by a learned potential and then loosely by DFT, which in a few left the potential's cell as it was.", "In our tests the cohesive energies of 22 transition metals missed by 0.4 eV per atom on average, and a compound carries its elements' errors in proportion.", "The states at the Fermi level are averaged over about 0.1 eV.", "A label such as Cu1 counts that element's sites, in the structure's order.", "The formation energy is relative to fcc Cu, trigonal Se and solid Br₂.", "Our list of phases has no other structure of this formula, so none was compared.", "r²SCAN binds monovalent Cu in halides too weakly against divalent Cu and the metal, by 0.3 to 0.5 eV for each Cu atom in our tests against measurement. So it makes the real CuCl, CuBr and CuI unstable, and halides with less Cu too stable."], "structure": {"cell": {"a": 6.806, "b": 11.788, "c": 6.699, "beta": 109.18}, "sites": [["Cu", "4a", 0, 0.0852, 0], ["Cu", "4a", 0.034, 0.2391, 0.5051], ["Cu", "4a", 0.0414, 0.4056, 0.0218], ["Se", "4a", 0.3983, 0.2513, 0.6349], ["Se", "4a", 0.4008, 0.4185, 0.1313], ["Br", "4a", 0.3962, 0.0829, 0.1298]], "relaxed_in": "r²SCAN", "before_relaxation": {"source": "a calculated one from the Alexandria database", "space_group": "Cc", "cell": {"a": 6.848, "b": 11.938, "c": 6.776, "beta": 108.83}, "sites": [["Cu", "4a", 0, 0.086, 0], ["Cu", "4a", 0.0313, 0.2387, 0.5019], ["Cu", "4a", 0.0419, 0.406, 0.022], ["Se", "4a", 0.3971, 0.2506, 0.6339], ["Se", "4a", 0.4021, 0.419, 0.1324], ["Br", "4a", 0.3971, 0.0832, 0.1313]]}}, "values": {"formation_energy_eV_per_atom": -0.251, "energy_above_hull_meV_per_atom": 16, "cohesive_energy_eV_per_atom": 3.26, "band_gap_eV": 0.0, "states_at_fermi_level_per_eV_per_atom": 0.66, "unenhanced_sommerfeld_coefficient_mJ_per_K2_per_mol_of_atoms": 1.55, "density_g_per_cm3": 5.61, "volume_Å3_per_atom": 21.15, "magnetic_order": "none", "dimensions_of_bonding": 3, "is_polar": true, "nearest_neighbours_Å": {"Cu–Se": 2.32, "Cu–Br": 2.49}, "neighbours": {"Cu1": "3 Se (1 at 2.33 and 2 at 2.34 Å) and 1 Br at 2.55 Å [CuSe₃Br tetrahedron, angles 105 to 114°]", "Cu2": "3 Se (1 at 2.34 and 2 at 2.35 Å) and 1 Br at 2.55 Å [CuSe₃Br tetrahedron, angles 104 to 114°]", "Cu3": "2 Se at 2.32 and 2.33 Å and 2 Br at 2.49 and 2.52 Å [CuSe₂Br₂ tetrahedron, angles 102 to 117°]", "Se1": "4 Cu (2 at 2.33 and 2 at 2.35 Å)", "Se2": "4 Cu (1 at 2.32 and 3 at 2.34 Å)", "Br": "4 Cu (1 at 2.49, 1 at 2.52 and 2 at 2.55 Å)"}, "shortest_distances_of_other_pairs_Å": {"Cu–Cu": 3.67}, "lowest_mixture_of_other_formulas": [{"formula": "CuSe", "space_group": "P-3m1", "share_of_atoms": 0.5, "formation_energy_eV_per_atom": -0.203, "structure_is_from": "our own calculations"}, {"formula": "Cu3Br4", "space_group": "P-43m", "share_of_atoms": 0.292, "formation_energy_eV_per_atom": -0.432, "structure_is_from": "OQMD"}, {"formula": "Cu3Se2", "space_group": "P-42_1m", "share_of_atoms": 0.208, "formation_energy_eV_per_atom": -0.191, "structure_is_from": "the Materials Project"}], "energy_above_that_mixture_meV_per_atom": 16}, "notes_on_the_results": {"notes": ["Through their 3 Se and 1 Br, Cu1 and Cu2 each share corners with 12 Cu (Cu–Se/Br–Cu 104 to 113°). Through its 2 Se and 2 Br, Cu3 shares corners with 12 Cu (Cu–Se/Br–Cu 104 to 112°).", "The relaxed crystal is itself among the listed phases, one from Alexandria.", "No lower state came from starting with parallel or opposed spins."]}, "run_times": {"relaxation_and_ground_state": ["The learned potential PET-MAD, first guess at the structure, which DFT may not use (12 atoms): 12 s on 4 vCPUs (AMD EPYC).", "r²SCAN single point, 2 runs (12 atoms): 42 s (36 k-points, spin-polarised) and 67 s (150 k-points, light settings) on 4 vCPUs (Intel Xeon).", "r²SCAN single point, 11 runs (12 atoms): from 12 s to 58 s (both of those: 150 k-points, spin-polarised, light settings) on 16 vCPUs, summing to 6.0 min.", "r²SCAN relaxation (12 atoms, 180 k-points, 5 steps): 32 s on 16 vCPUs (Intel Xeon).", "r²SCAN single point with band energies (12 atoms, 192 k-points, bands at 272 k-points): 41 s on 16 vCPUs (Intel Xeon).", "Together these used 2.0 vCPU-hours."]}}